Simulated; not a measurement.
{"formula": "CaZn2P2", "space_group": "P-3m1", "property": "large polarons", "method": {"name": "r²SCAN, by Fröhlich's model and Feynman's solution of it, from the band masses, the Born charges and the vibrations at Γ", "program": "dft", "known_error": "In our tests on six simple semiconductors and halides, the electrons' coupling lay within 20% of the value that follows from measurements in five (listed by Devreese, arXiv:cond-mat/0004497) and was half of it in CuCl (whose measured phonon we took from memory), and holes, edges of d or f bands and compounds of Pb, Bi or Po weren't tested."}, "notes": ["Masses are in electron masses, at the polar phonons' energy from each band edge, and α is the Fröhlich coupling. The model leaves out short-range forces, which can trap a carrier whatever its α.", "The remaining notes are on the crystal's structure and ground state.", "The gap in r²SCAN is typically 20 to 30% too narrow, by our tests."], "caution": "Some of these results are doubtful; see the notes after them.", "structure": {"cell": {"a": 4.014, "c": 6.811}, "sites": [["Ca", "1a", 0, 0, 0], ["Zn", "2d", "1/3", "2/3", 0.3668], ["P", "2d", "1/3", "2/3", 0.7366]], "relaxed_in": "r²SCAN", "starting_structure": "a measured one from the Crystallography Open Database"}, "values": {"electron_frohlich_coupling": 0.595, "electron_polaron_binding_meV": 24, "electron_polaron_mass_m_e": 0.39, "hole_frohlich_coupling": 0.512, "hole_polaron_binding_meV": 21, "hole_polaron_mass_m_e": 0.39, "mean_longitudinal_polar_phonon_meV": 40}, "ground_state": {"method": "r²SCAN", "program": "dft", "energy_above_hull_meV_per_atom": 0, "magnetic_order": "none"}, "notes_on_the_results": {"notes": ["ε∞ is 9.65 and ε₀ is 17.5, and 1/ε∞ − 1/ε₀, as a mean over directions, is 0.0461. The longitudinal polar modes that screen most lie at about 41 meV.", "Electrons, at M: the conductivity mass is 0.33, and α uses ⟨√m⟩² = 0.47. Summed over the polar modes, α is 0.59, and with a mean phonon of 40 meV the length √(ħ/2mω) is 14.2 Å. The polaron is bound by 24.1 meV, and its mass is 0.39. With the band's anisotropy, the coupling is taken to add to the polaron's mass as α = 0.82 would in a round band. By direction and band, the masses run from about 0.14 to 1.3 or more, so one mass stands for them only roughly.", "Holes, at Γ: the conductivity mass is 0.36, and α uses ⟨√m⟩² = 0.35, over 2 bands. Summed over the polar modes, α is 0.51, and with a mean phonon of 40 meV the length √(ħ/2mω) is 16.4 Å. The polaron is bound by 20.7 meV, and its mass is 0.39. By direction and band, the masses run from about 0.12 to 1.0 or more, so one mass stands for them only roughly.", "With so narrow a calculated gap, ε∞ and a light band's mass can be far off, and the polarons' values with them."]}, "run_times": {"this_property": ["r²SCAN DFPT Γ-point phonons, permittivity and Born charges with their ground state (5 atoms, 288 k-points, 1,120-point k-mesh for the field's response in a reduced basis): 2.1 min on 16 vCPUs (Intel Xeon).", "r²SCAN single point with band energies, 3 runs (5 atoms, 144 k-points): from 3 s (bands at 56 k-points) to 4 s (bands at 98 k-points) on 4 vCPUs (AMD EPYC), summing to 10 s.", "Together these used 35 vCPU-minutes."]}}